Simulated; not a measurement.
{"formula": "KTl2AsI6", "space_group": "R3", "property": "Bader charges", "method": {"name": "r²SCAN+rVV10, with Bader's analysis of the density", "program": "our DFT code", "known_error": "In our tests on over 100 crystals, our DFT code's and VASP's mean charges of an element differed by 0.01 e in the median, and by about 0.3 e at most, in perchlorates, where our DFT code's match a calculation with all the electrons."}, "notes": ["A Bader charge is not an oxidation state: in a salt it's usually smaller, and in an alloy it also counts how the atoms share the space.", "Our own script averages the atoms' charges, and gives any maximum of the density on a bond between two like atoms of a non-metal or metalloid to those atoms.", "The values leave out spin–orbit coupling.", "The remaining notes are on the crystal's structure and ground state.", "Without spin–orbit coupling, the gap in r²SCAN+rVV10 of a halide of Tl or Pb is typically about 10% too narrow.", "With spin–orbit coupling a gap in r²SCAN+rVV10 is usually too narrow, so it needn't be nearer the real one than the gap without."], "caution": "The crystal's structure or ground state is in some doubt; see the notes after the results.", "structure": {"cell": {"a": 8.594, "c": 19.618}, "sites": [["K", "3a", 0, 0, 0], ["Tl", "3a", 0, 0, 0.212], ["Tl", "3a", 0, 0, 0.7346], ["As", "3a", 0, 0, 0.5122], ["I", "9b", 0.021, 0.743, 0.5988], ["I", "9b", 0.0829, 0.3678, 0.0967]], "relaxed_in": "r²SCAN+rVV10", "starting_structure": "a calculated one from the Alexandria database"}, "values": {"mean_charges_e": {"K": 0.81, "Tl": 0.63, "As": 0.7, "I": -0.46}, "mean_basin_volumes_Å3": {"K": 21.8, "Tl": 36.4, "As": 18.3, "I": 50.3}}, "ground_state": {"method": "r²SCAN+rVV10", "program": "our DFT code", "energy_above_hull_meV_per_atom": 72, "magnetic_order": "none"}, "notes_on_the_results": {"notes": ["The remaining notes are on the crystal's structure and ground state.", "The crystal's relaxation moved far from the starting structure."]}, "run_times": {"this_property": ["Our DFT code, r²SCAN+rVV10 single point with Bader charges (10 atoms, 98 k-points): 55 s on 4 vCPUs (Intel Xeon)."]}}